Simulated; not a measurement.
{"formula": "Y2Au2Al3", "space_group": "C2/m", "property": "relaxed structure and formation energy", "method": {"name": "r²SCAN", "program": "our DFT code", "known_error": "On alloys and other crystals with few anions or none in our tests, it missed measured formation enthalpies by 0.05 eV per atom and volumes by 1.5% on average. Its competing phases and elements may have used any of our builds. Put on one zero, their energies agreed within 0.13 meV per atom in nine of ten, but about one magnetic run in fifty ended in another state."}, "notes": ["A learned potential took the relaxation's first steps, and DFT finished it. No distortion of lower symmetry was looked for, except any that an order of spins or orbitals brings, so the crystal may be unstable against one.", "The values with spin–orbit coupling rest on a further run, with no atom moved. All the others leave it out. In our tests on six compounds, our DFT code and VASP differed by 0.01 eV per atom on average in the coupling's effect on the formation energy.", "The hull is built from a list of measured and predicted phases of these elements, in the same method. Most of those were relaxed by a learned potential and then loosely by DFT, which in a few left the potential's cell as it was.", "In our tests the cohesive energies of 22 transition metals missed by 0.4 eV per atom on average, and a compound carries its elements' errors in proportion.", "The states at the Fermi level are averaged over about 0.1 eV.", "A label such as Al1 counts that element's sites, in the structure's order.", "The formation energy is relative to hcp Y (ferromagnetic in r²SCAN, unlike the real metal; the moments lower that metal by about 40 meV per Y atom), fcc Au and fcc Al.", "Our list of phases has no other structure of this formula, so none was compared."], "values": {"formation_energy_eV_per_atom": -0.76, "energy_above_hull_meV_per_atom": 45, "cohesive_energy_eV_per_atom": 4.45, "band_gap_eV": 0.0, "states_at_fermi_level_per_eV_per_atom": 0.3, "unenhanced_sommerfeld_coefficient_mJ_per_K2_per_mol_of_atoms": 0.71, "density_g_per_cm3": 7.71, "volume_Å3_per_atom": 20.09, "magnetic_order": "none", "formation_energy_with_spin_orbit_eV_per_atom": -0.786, "band_gap_with_spin_orbit_eV": 0.0, "states_at_fermi_level_with_spin_orbit_per_eV_per_atom": 0.3, "dimensions_of_bonding": 3, "is_polar": false, "nearest_neighbours_Å": {"Au–Al": 2.62, "Al–Al": 2.67, "Y–Au": 3.07}, "neighbours": {"Y": "4 Au (1 at 3.07, 2 at 3.08 and 1 at 3.12 Å), 8 Al at 3.11 to 3.47 Å and 3 Y (2 at 3.58 and 1 at 3.79 Å) [1 more Au at 3.71 Å]", "Au": "5 Al (1 at 2.62, 2 at 2.66 and 2 at 2.76 Å) and 4 Y (1 at 3.07, 2 at 3.08 and 1 at 3.12 Å)", "Al1": "2 Al at 2.67 Å, 4 Au at 2.76 Å and 6 Y (4 at 3.36 and 2 at 3.37 Å)", "Al2": "3 Au (1 at 2.62 and 2 at 2.66 Å), 2 Al at 2.67 and 2.75 Å and 5 Y (2 at 3.11, 2 at 3.26 and 1 at 3.47 Å)"}, "shortest_distances_of_other_pairs_Å": {"Au–Au": 3.44}, "lowest_mixture_of_other_formulas": [{"formula": "YAuAl", "space_group": "Pnma", "share_of_atoms": 0.514, "formation_energy_eV_per_atom": -0.885, "structure_is_from": "the Materials Project"}, {"formula": "Y3Au4Al7", "space_group": "C2/m", "share_of_atoms": 0.4, "formation_energy_eV_per_atom": -0.75, "structure_is_from": "Alexandria"}, {"formula": "YAl2", "space_group": "Fd-3m", "share_of_atoms": 0.086, "formation_energy_eV_per_atom": -0.581, "structure_is_from": "the Materials Project"}], "energy_above_that_mixture_meV_per_atom": 45}, "structure": {"cell": {"a": 10.528, "b": 4.316, "c": 6.824, "beta": 114.91}, "sites": [["Y", "4i", 0.3524, 0, 0.219], ["Au", "4i", 0.3512, 0, 0.7615], ["Al", "2a", 0, 0, 0], ["Al", "4i", 0.1055, 0, 0.4312]], "relaxed_in": "r²SCAN", "before_relaxation": {"source": "a calculated one from the Alexandria database", "space_group": "C2/m", "cell": {"a": 10.583, "b": 4.345, "c": 6.844, "beta": 114.66}, "sites": [["Y", "4i", 0.3524, 0, 0.2198], ["Au", "4i", 0.3505, 0, 0.76], ["Al", "2a", 0, 0, 0], ["Al", "4i", 0.1038, 0, 0.4315]]}}, "notes_on_the_results": {"notes": ["No lower state came from starting with parallel spins."]}, "run_times": {"relaxation_and_ground_state": ["The learned potential PET-MAD, first guess at the structure, which DFT may not use (7 atoms): 9 s on 4 vCPUs (AMD EPYC).", "Our DFT code, r²SCAN single point, 4 runs (7 atoms): from 9 s (240 k-points, light settings) to 15 s (240 k-points, spin-polarised, light settings) on 4 vCPUs (AMD EPYC), summing to 49 s.", "Our DFT code, r²SCAN single point (7 atoms, 672 k-points): 9 s on 16 vCPUs (AMD EPYC).", "Our DFT code, r²SCAN relaxation (7 atoms, 288 k-points, 6 steps): 11 s on 16 vCPUs (AMD EPYC).", "Our DFT code, r²SCAN single point with band energies (7 atoms, 300 k-points, bands at 424 k-points): 10 s on 16 vCPUs (AMD EPYC).", "Our DFT code, r²SCAN single point with density of states (7 atoms, 144 k-points, 1,152-point k-mesh for the density of states): 11 s on 16 vCPUs (AMD EPYC).", "Our DFT code, r²SCAN+SOC single point with density of states (7 atoms, 144 k-points, 1,152-point k-mesh for the density of states): 22 s on 16 vCPUs (AMD EPYC).", "Together these used 21 vCPU-minutes."]}}